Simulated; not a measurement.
{"formula": "BaZn2Al2", "space_group": "I4/mmm", "property": "orbital make-up of the electronic states", "method": {"name": "r²SCAN, with Löwdin's projections of the states", "program": "our DFT code", "known_error": "In our tests on 61 crystals, our DFT code and VASP agreed within 0.05 eV on a centre and 1 point on a share nine times in ten, but another choice of orbitals often changes a share by 10 to 60% of itself, and typically moves a centre by 0.1 eV, or by 0.3 for an early metal's d and 0.7 for a metal's p."}, "notes": ["Our DFT code projects the states on free atoms' orbitals, made orthogonal by Löwdin's method, and our own script averages over energy, so counts and shares are approximate.", "A shell's centre is the mean energy of the middle 80% of its filled states, over all its element's atoms, and its marks are the means around their 10% and 90% points. Its count includes its share of the bonds, so a formally empty shell has one too.", "In our tests against measurement (in arXiv:1505.05245 and arXiv:2007.11150), r²SCAN put the d states of Zn and Cd 1.6 to 3.2 eV too high.", "Energies are from the Fermi level, and states are counted down to −17 eV. A shell may have gaps between its marks, so its centre is a mean and needn't be a level. Weight in a distant band can pull a mark far out, and the centre too.", "Densities of states are of both spins, and are converged to about 5%, except beside narrow peaks and in dips. Those at the Fermi level are averaged over about 0.1 eV, so beside a steep edge they take in its tail.", "The rest of the states lies in shells that aren't named, such as most elements' outer s, or in no orbital, as between the atoms. Most metals' empty p shells aren't projected on, so their neighbours' counts and shares take in part of that weight.", "The empty d shell of Ba is projected on for the shares, and not for the counts.", "The d shell of Ba is wide enough to take in part of the neighbours' states, so its weight at the Fermi level can be too high.", "These states are calculated without spin–orbit coupling, which would split Ba 5p."], "structure": {"cell": {"a": 4.362, "c": 11.664}, "sites": [["Ba", "2a", 0, 0, 0], ["Zn", "4e", 0, 0, 0.3798], ["Al", "4d", 0, 0.5, 0.25]], "relaxed_in": "r²SCAN", "starting_structure": "a calculated one from the Open Quantum Materials Database"}, "values": {"filled_shells": {"Ba 5p": {"electrons_per_atom": 6.0, "centre_eV": -13.25, "lower_mark_eV": -13.4, "upper_mark_eV": -12.4}, "Zn 3d": {"electrons_per_atom": 10.0, "centre_eV": -7.35, "lower_mark_eV": -7.5, "upper_mark_eV": -7.1}, "Al 3p": {"electrons_per_atom": 2.8, "centre_eV": -2.57, "lower_mark_eV": -7.0, "upper_mark_eV": -0.4}}, "states_at_the_fermi_level_per_eV_per_atom": 0.39, "mean_states_per_eV_per_atom_in_ranges_from_the_fermi_level": {"−1.5 to 0 eV": 0.51, "−0.3 to 0 eV": 0.44, "0 to 0.3 eV": 0.38, "0 to 1.5 eV": 0.29}, "shares_at_the_fermi_level_percent": {"Al 3p": 42, "Ba 5d": 31, "Zn 3d": 1, "the rest": 26}, "states_at_the_fermi_level_per_eV_per_atom_of_its_element": {"Ba 5d": 0.61, "Zn 3d": 0.011, "Al 3p": 0.41}}, "ground_state": {"method": "r²SCAN", "program": "our DFT code", "energy_above_hull_meV_per_atom": 3, "magnetic_order": "none"}, "notes_on_the_results": {"notes": ["Within 1.5 eV of the Fermi level the density of states, per eV and atom and averaged over about 0.1 eV, is highest (0.63) at −0.60 eV. It stays above half of that from −2.48 to +0.58 eV, which reaches beyond those 1.5 eV. Within 1.5 eV of the Fermi level it is lowest (0.19) at +0.80 eV."]}, "run_times": {"this_property": ["Our DFT code, r²SCAN single point with density of states, 2 runs (5 atoms, 9×9×9 k-mesh, 16×16×16 k-mesh for the density of states): 31 s each on 4 vCPUs (AMD EPYC).", "Of these, the runs added for the analysis of the shells (methods run: r²SCAN) used 2.1 vCPU-minutes.", "Of these, the runs added for the analysis of the Fermi level (methods run: r²SCAN) used 2.1 vCPU-minutes.", "A calculation may also rest on runs that weren't added for it."]}}